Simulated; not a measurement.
{"material": "Au₃Cu on GaSb(001)", "family": "metallic compounds on III–V and II–VI semiconductors", "design": {"semiconductor": "GaSb", "face": "(001)", "contact": "Au3Cu"}, "name": "Au₃Cu on GaSb(001)", "semiconductor": "GaSb", "semiconductor_face": "(001)", "contact": "Au3Cu", "contact_structure": "relaxed from COD 1510492", "contact_space_group": "Pm-3m", "spin": "none, so any magnetic order is left out", "terminating_element": null, "segregated_element": null, "method": "Periodic cells of alternating semiconductor and contact, each with two interfaces and its own orientation of the contact, which takes the strain. The learned potential PET-MAD chose each cell's endings and arrangement. Our DFT code then relaxed all but the semiconductor's middle in r²SCAN (PAW, 480 eV). A barrier joins r²SCAN's Fermi level to the bulk's HSE06 band edges through the electrostatic potential in that middle, with spin–orbit coupling in the valence edge. It and the interface energy are means of the cell's two interfaces. The interface energy is against the bulk semiconductor and the strained contact, whose strain energy is the learned potential's, at the chemical potentials given, which are in the middle of any range that is left free, and against the pure element for any added atoms. That with no reservoir has each cell at the potentials that favour it least, of those that the two crystals allow. A relaxation has settled once its forces are under 0.12 eV/Å and the next step promises under 0.03 eV, or once they are under 0.35 eV/Å and two steps have gained under 0.03 eV.", "check_against_measurements": {"summary": "This method failed its comparison with measurements on such contacts. Against 47 published barriers of cleanly laid contacts on III–V crystals, nearly all pure metals and two on an antimony-covered face, it was 0.30 eV off (root mean square), and 0.19 eV too low on average. The difference between two contacts on one crystal was 0.22 eV off, which is worse than the 0.17 eV of predicting none, though the difference between two semiconductors under one metal did beat that. These compounds, the ordered alloys and interface energies are unchecked. So these values are this method's, and aren't known to be a real contact's.", "properties": {}}, "notes": ["every interface is clean and at 0 K; the search lets the outer 3 to 4 Å of each crystal mix, which for a reactive metal can take up most or all of the contact, as that may be only 11 Å thick", "the search is short and can miss the lowest arrangement, and the barriers have no image lowering or band bending", "the k-mesh is shifted to leave out the zone's centre, so states at a band's very edge aren't sampled; a negative barrier means that the Fermi level lies in the band, and its size is rough", "VASP supplied the band edges' small steps from the k-mesh to the true extrema, and the spin–orbit shift"], "caution": "Some of these results are doubtful; see the notes after them.", "electron_barrier_eV": 0.39, "hole_barrier_eV": 0.15, "hse06_band_gap_eV": 0.54, "interface_energy_J_per_m2": 0.44, "interface_energy_with_no_reservoir_J_per_m2": 0.53, "values_are": "means over the cells", "cells_without_a_result": 0, "barrier_standard_error_eV": 0.14, "barrier_standard_error_is": "from the 0.14 eV by which such a contact's cells usually scatter", "chemical_potentials_against_the_elements_eV": {"Ga": -0.23, "Sb": -0.23, "Au": -0.01, "Cu": -0.05}, "cells": [{"contact_face": "(100)", "contact_strains_percent": [-3.3, -3.3], "area_angstrom2": 75.2, "formula": "Au54Cu15Ga31Sb28", "electron_barrier_eV": 0.39, "hole_barrier_eV": 0.15, "interface_energy_J_per_m2": 0.44, "k_mesh": [4, 4, 1], "largest_force_eV_per_angstrom": 0.053, "relaxation_settled": true, "thickest_mixed_layer_angstrom": 1.9, "contact_atoms": 69, "contact_atoms_over_3.6_angstrom_from_the_semiconductors": 43, "structure_from_the_learned_potential": {"lattice_angstrom": [[8.672, 0.0, 0.0], [0.0, 8.672, 0.0], [0.917, 0.991, 37.782]], "species": ["Cu", "Cu", "Cu", "Cu", "Au", "Cu", "Au", "Au", "Au", "Au", "Au", "Au", "Au", "Au", "Au", "Au", "Au", "Au", "Au", "Au", "Ga", "Ga", "Ga", "Ga", "Sb", "Sb", "Sb", "Sb", "Ga", "Ga", "Ga", "Ga", "Sb", "Sb", "Sb", "Sb", "Ga", "Ga", "Ga", "Ga", "Sb", "Sb", "Sb", "Sb", "Ga", "Ga", "Ga", "Ga", "Sb", "Sb", "Sb", "Sb", "Ga", "Ga", "Ga", "Ga", "Sb", "Sb", "Sb", "Sb", "Ga", "Ga", "Ga", "Ga", "Sb", "Sb", "Sb", "Sb", "Ga", "Ga", "Ga", "Ga", "Sb", "Sb", "Sb", "Sb", "Au", "Au", "Au", "Au", "Au", "Ga", "Au", "Au", "Ga", "Au", "Au", "Ga", "Au", "Au", "Au", "Au", "Au", "Cu", "Cu", "Cu", "Cu", "Cu", "Au", "Au", "Au", "Au", "Au", "Au", "Au", "Au", "Au", "Au", "Cu", "Au", "Cu", "Au", "Cu", "Au", "Cu", "Au", "Cu", "Au", "Au", "Au", "Au", "Au", "Au", "Au", "Au", "Au", "Au", "Au"], "cartesian_positions_angstrom": [[8.529, 5.975, -15.777], [1.62, 2.556, -15.793], [3.296, 7.765, -15.769], [6.751, 0.735, -15.758], [4.201, 1.675, -15.81], [5.104, 4.223, -15.732], [7.698, 3.276, -15.762], [5.828, 6.814, -15.766], [0.621, 8.686, -15.717], [2.625, 5.134, -15.725], [1.546, 6.858, -13.748], [6.829, 5.076, -13.74], [2.458, 0.786, -13.734], [5.908, 2.475, -13.708], [0.758, 4.233, -13.714], [5.04, 8.577, -13.666], [7.658, 7.739, -13.589], [3.363, 3.396, -13.546], [4.209, 5.996, -13.256], [8.546, 1.662, -13.193], [6.212, 6.602, -11.71], [1.893, 2.255, -11.662], [2.461, 6.487, -11.459], [6.799, 2.161, -11.406], [2.193, 0.058, -10.031], [6.529, 4.42, -10.032], [6.478, 8.64, -9.962], [2.147, 4.322, -9.963], [0.024, 8.642, -8.476], [4.363, 4.311, -8.473], [8.647, 4.364, -8.422], [4.309, 0.021, -8.421], [4.331, 6.494, -6.918], [4.341, 2.178, -6.89], [0.006, 6.516, -6.887], [-0.005, 2.158, -6.923], [6.504, 2.168, -5.366], [6.504, 6.504, -5.366], [2.168, 2.168, -5.366], [2.168, 6.504, -5.366], [6.504, 4.336, -3.833], [6.504, 8.672, -3.833], [2.168, 4.336, -3.833], [2.168, 8.672, -3.833], [0.0, 0.0, -2.3], [0.0, 4.336, -2.3], [4.336, 0.0, -2.3], [4.336, 4.336, -2.3], [0.0, 2.168, -0.766], [0.0, 6.504, -0.766], [4.336, 2.168, -0.766], [4.336, 6.504, -0.766], [2.168, 6.504, 0.766], [2.168, 2.168, 0.766], [6.504, 6.504, 0.766], [6.504, 2.168, 0.766], [2.168, 8.672, 2.3], [2.168, 4.336, 2.3], [6.504, 8.672, 2.3], [6.504, 4.336, 2.3], [4.336, 4.336, 3.833], [4.336, 0.0, 3.833], [0.0, 4.336, 3.833], [0.0, 0.0, 3.833], [4.336, 6.504, 5.366], [4.336, 2.168, 5.366], [0.0, 6.504, 5.366], [0.0, 2.168, 5.366], [6.493, 2.117, 6.893], [6.483, 6.491, 6.891], [2.178, 2.095, 6.944], [2.189, 6.569, 6.916], [2.213, 4.347, 8.351], [6.371, 4.303, 8.384], [6.487, -0.023, 8.464], [2.296, 8.649, 8.594], [8.643, 4.53, 9.674], [-0.026, 8.553, 9.987], [4.261, 4.427, 10.032], [4.5, 0.081, 10.27], [6.579, 4.328, 11.493], [8.338, 6.456, 11.516], [3.089, 2.177, 11.544], [0.154, 2.299, 11.51], [6.55, 1.002, 11.562], [2.125, 7.719, 11.542], [1.973, 4.786, 11.544], [5.065, 6.547, 11.586], [5.206, 2.628, 13.306], [6.853, 7.765, 13.331], [8.6, 4.409, 13.478], [3.419, 6.15, 13.514], [1.596, 0.911, 13.543], [4.233, 0.108, 13.172], [0.787, 6.979, 13.729], [2.558, 3.509, 13.752], [7.697, 1.738, 13.759], [5.945, 5.252, 13.791], [5.954, 0.863, 15.553], [5.103, 6.973, 15.673], [2.52, 7.861, 15.684], [1.651, 5.242, 15.691], [7.715, 6.102, 15.682], [6.852, 3.476, 15.659], [4.252, 4.355, 15.685], [3.412, 1.761, 15.617], [0.795, 2.634, 15.708], [8.57, 0.029, 15.696], [4.25, 0.037, 17.758], [6.843, 7.853, 17.77], [0.767, 6.982, 17.808], [3.349, 6.122, 17.8], [5.975, 5.235, 17.771], [8.58, 4.378, 17.796], [2.524, 3.501, 17.779], [5.127, 2.605, 17.762], [7.725, 1.763, 17.772], [1.67, 0.888, 17.809], [5.976, 0.898, 19.885], [5.109, 6.972, 19.849], [2.504, 7.844, 19.986], [1.653, 5.247, 19.945], [7.716, 6.103, 19.92], [6.85, 3.503, 19.882], [4.246, 4.371, 19.869], [3.374, 1.768, 19.91], [0.779, 2.636, 19.869], [8.571, 0.03, 19.928]]}, "structure_relaxed_in_r2scan": {"lattice_angstrom": [[8.672, 0.0, 0.0], [0.0, 8.672, 0.0], [0.941, 1.026, 37.832]], "species": ["Cu", "Cu", "Cu", "Cu", "Au", "Cu", "Au", "Au", "Au", "Au", "Au", "Au", "Au", "Au", "Au", "Au", "Au", "Au", "Au", "Au", "Ga", "Ga", "Ga", "Ga", "Sb", "Sb", "Sb", "Sb", "Ga", "Ga", "Ga", "Ga", "Sb", "Sb", "Sb", "Sb", "Ga", "Ga", "Ga", "Ga", "Sb", "Sb", "Sb", "Sb", "Ga", "Ga", "Ga", "Ga", "Sb", "Sb", "Sb", "Sb", "Ga", "Ga", "Ga", "Ga", "Sb", "Sb", "Sb", "Sb", "Ga", "Ga", "Ga", "Ga", "Sb", "Sb", "Sb", "Sb", "Ga", "Ga", "Ga", "Ga", "Sb", "Sb", "Sb", "Sb", "Au", "Au", "Au", "Au", "Au", "Ga", "Au", "Au", "Ga", "Au", "Au", "Ga", "Au", "Au", "Au", "Au", "Au", "Cu", "Cu", "Cu", "Cu", "Cu", "Au", "Au", "Au", "Au", "Au", "Au", "Au", "Au", "Au", "Au", "Cu", "Au", "Cu", "Au", "Cu", "Au", "Cu", "Au", "Cu", "Au", "Au", "Au", "Au", "Au", "Au", "Au", "Au", "Au", "Au", "Au"], "cartesian_positions_angstrom": [[8.519, 5.953, -15.779], [1.621, 2.543, -15.812], [3.273, 7.762, -15.797], [6.723, 0.716, -15.784], [4.19, 1.656, -15.827], [5.12, 4.194, -15.766], [7.706, 3.254, -15.774], [5.794, 6.794, -15.768], [0.591, 8.693, -15.742], [2.648, 5.116, -15.73], [1.548, 6.864, -13.763], [6.822, 5.061, -13.731], [2.448, 0.777, -13.745], [5.913, 2.468, -13.718], [0.757, 4.236, -13.734], [5.033, 8.57, -13.651], [7.648, 7.72, -13.606], [3.36, 3.38, -13.546], [4.208, 5.984, -13.233], [8.551, 1.651, -13.166], [6.188, 6.623, -11.71], [1.873, 2.254, -11.654], [2.464, 6.516, -11.461], [6.806, 2.168, -11.402], [2.198, 0.08, -10.016], [6.538, 4.446, -10.042], [6.467, 8.642, -9.95], [2.15, 4.326, -9.981], [0.024, 8.65, -8.468], [4.368, 4.322, -8.484], [8.652, 4.369, -8.426], [4.309, 0.024, -8.4], [4.328, 6.491, -6.916], [4.345, 2.192, -6.893], [0.009, 6.518, -6.888], [-0.006, 2.165, -6.926], [6.504, 2.168, -5.366], [6.504, 6.504, -5.366], [2.168, 2.168, -5.366], [2.168, 6.504, -5.366], [6.504, 4.336, -3.833], [6.504, 8.672, -3.833], [2.168, 4.336, -3.833], [2.168, 8.672, -3.833], [0.0, 0.0, -2.3], [0.0, 4.336, -2.3], [4.336, 0.0, -2.3], [4.336, 4.336, -2.3], [0.0, 2.168, -0.766], [0.0, 6.504, -0.766], [4.336, 2.168, -0.766], [4.336, 6.504, -0.766], [2.168, 6.504, 0.766], [2.168, 2.168, 0.766], [6.504, 6.504, 0.766], [6.504, 2.168, 0.766], [2.168, 8.672, 2.3], [2.168, 4.336, 2.3], [6.504, 8.672, 2.3], [6.504, 4.336, 2.3], [4.336, 4.336, 3.833], [4.336, 0.0, 3.833], [0.0, 4.336, 3.833], [0.0, 0.0, 3.833], [4.336, 6.504, 5.366], [4.336, 2.168, 5.366], [0.0, 6.504, 5.366], [0.0, 2.168, 5.366], [6.496, 2.128, 6.895], [6.489, 6.506, 6.904], [2.171, 2.073, 6.939], [2.192, 6.585, 6.922], [2.227, 4.337, 8.322], [6.349, 4.313, 8.372], [6.498, -0.005, 8.467], [2.314, 8.648, 8.602], [8.652, 4.513, 9.609], [-0.019, 8.59, 9.98], [4.247, 4.338, 9.998], [4.517, 0.082, 10.259], [6.586, 4.454, 11.438], [8.412, 6.461, 11.466], [3.087, 2.161, 11.516], [0.137, 2.344, 11.486], [6.594, 0.954, 11.513], [2.135, 7.702, 11.481], [1.973, 4.751, 11.514], [4.909, 6.497, 11.471], [5.226, 2.629, 13.244], [6.846, 7.727, 13.319], [8.607, 4.434, 13.457], [3.398, 6.175, 13.498], [1.602, 0.909, 13.52], [4.259, 0.099, 13.103], [0.777, 7.019, 13.711], [2.58, 3.509, 13.735], [7.711, 1.725, 13.724], [5.911, 5.23, 13.777], [5.946, 0.868, 15.522], [5.094, 6.972, 15.671], [2.508, 7.87, 15.696], [1.643, 5.25, 15.677], [7.707, 6.095, 15.666], [6.843, 3.473, 15.633], [4.239, 4.364, 15.685], [3.406, 1.762, 15.613], [0.791, 2.642, 15.682], [8.558, 0.042, 15.694], [4.26, 0.038, 17.761], [6.846, 7.852, 17.767], [0.756, 6.993, 17.82], [3.319, 6.136, 17.819], [5.972, 5.241, 17.77], [8.581, 4.378, 17.802], [2.521, 3.5, 17.772], [5.122, 2.618, 17.761], [7.721, 1.773, 17.78], [1.665, 0.896, 17.82], [5.984, 0.909, 19.893], [5.109, 6.988, 19.858], [2.503, 7.862, 20.041], [1.656, 5.267, 19.978], [7.718, 6.115, 19.938], [6.852, 3.518, 19.913], [4.246, 4.384, 19.885], [3.381, 1.774, 19.928], [0.786, 2.656, 19.877], [8.57, 0.038, 19.961]]}}], "notes_on_the_results": {"notes": ["in its cell the two crystals have mixed, so the interface isn't abrupt: the barrier there is that of the mixed layer found, and not of the contact's own crystal and face, and the interface energy includes the heat of that reaction, as far as this thin cell and short search let it go", "the search could add or remove atoms at the chemical potentials given, as if from a reservoir, and the interface energy includes what that gained; had the two crystals been their only source, with pure elements left over, the same cells would give 0.53 J/m², or less if those elements reacted in turn", "the calculated gap is 0.2 to 0.4 eV narrower than the measured one"]}, "run_times": ["structure search with the learned potential PET-MAD (128 atoms): 701 s on 16 vCPUs (AMD EPYC).", "r²SCAN relaxation in our DFT code (128 atoms): 207 s on 16 vCPUs (AMD EPYC).", "r²SCAN single point in our DFT code (128 atoms): 3,814 s on 16 vCPUs (Intel Xeon)."]}